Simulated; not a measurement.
{"formula": "Na5NiO2S", "space_group": "P4/mmm", "property": "magnetocrystalline anisotropy and orbital moments", "method": {"name": "r²SCAN with spin–orbit coupling, by second variation with a local stand-in for r²SCAN's exchange–correlation kernel in the spins' response", "program": "dft", "known_error": "Our tests hardly cover such a crystal, and so don't give its error."}, "notes": ["These values belong to the calculated collinear order, which may well not be the real one, and another order would have others.", "In the calculated order, spins are opposed in half of the Ni–Ni pairs at 4.54 Å and in all at 6.42 Å. The real crystal's pattern can be another.", "Orbital moments are means over a site's atoms, within atomic spheres, in second variation, and positive where parallel to the atom's spin.", "The finest k-mesh has 432 points, with 181 empty bands and a smearing of 0.05 eV.", "The anisotropy is for 0 K, and includes the dipolar energy. We haven't tested the orbital moments against measurements.", "The remaining notes are on the crystal's structure and ground state.", "r²SCAN can choose the wrong magnetic order, or give one to a crystal that really has none."], "caution": "Some of these results are doubtful; see the notes after them.", "structure": {"cell": {"a": 4.539, "c": 8.017}, "sites": [["Na", "1a", 0, 0, 0], ["Na", "4i", 0, 0.5, 0.2447], ["Ni", "1b", 0, 0, 0.5], ["O", "2g", 0, 0, 0.2808], ["S", "1c", 0.5, 0.5, 0]], "relaxed_in": "r²SCAN", "starting_structure": "a measured one from the Crystallography Open Database"}, "values": {"anisotropy_constant_MJ_per_m3": 0.19, "anisotropy_energy_meV_per_magnetic_atom": 0.2, "easy_axis": "b", "hard_axis": "c", "direction_is_clear_of_the_known_error": null, "orbital_moments_μB": {"spins along b": {"Ni": 0.046}, "spins along a": {"Ni": 0.058}}}, "ground_state": {"method": "r²SCAN", "program": "dft", "energy_above_hull_meV_per_atom": 19, "magnetic_order": "antiferromagnetic"}, "notes_on_the_results": {"notes": ["These values may be far off, even in sign, since it is an insulator whose Ni has 4 of one spin's d orbitals, and 3 of the other's, over 80% full.", "Spin–orbit coupling is added to the collinear state by second variation. In r²SCAN the spin moments within atomic spheres are Ni ±0.84, O ±0.08 μB. Without spin–orbit coupling, and on a rough k-mesh, the gap is about 1.0 eV.", "The easiest direction comes out as b. Spins along a cost 0.197 meV per magnetic atom more, and along c, the hardest, 0.537. The barrier between the first two is K = 0.191 MJ/m³. In our tests on insulators semilocal functionals have missed by as much as this K, so which direction is easiest is in some doubt. The order has less symmetry than the crystal, and this is for the domain whose spins are reversed by the shortest step along b and kept by that along a.", "In meV per magnetic atom, the energy along a less that along b is made of +0.200 from spin–orbit coupling in second variation and −0.003 from the dipolar fields of every atom's moment, an anion's too (without a sample's shape). Half the change in each element's spin–orbit energy is Na +0.001, Ni +0.196, O +0.006, S +0.000. That splits what two elements cause together equally between them, and would add up to the first part if second order were exact.", "The DFT code's own check of how the spins respond is poor here, so second variation may be far off a self-consistent result.", "The remaining notes are on the crystal's structure and ground state.", "In its magnetic order, a distortion shifts atoms by up to 0.03 Å, which is averaged out in the structure that is given.", "Without a U, the gap in r²SCAN of a compound with moments on an open d shell can be several times too narrow."]}, "run_times": {"this_property": ["r²SCAN single point with force-theorem magnetic anisotropy, 2 runs (18 atoms, 54 k-points, spin-polarised): 35 s and 86 s (432-point k-mesh for the non-self-consistent bands) on 16 vCPUs (AMD EPYC).", "pymatgen, Ewald sums of magnetic dipoles: 1 s on 4 vCPUs (AMD EPYC).", "Together these used 32 vCPU-minutes."]}}